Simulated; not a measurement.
{"formula": "Ti5Co4Ir", "space_group": "P4/mmm", "property": "relaxed structure and formation energy", "method": {"name": "r²SCAN", "program": "dft", "known_error": "On magnetic metals in our tests, it missed measured formation enthalpies by 0.08 eV per atom and volumes by 2% on average. Its competing phases and elements may have used any of our builds. Put on one zero, their energies agreed within 0.13 meV per atom in nine of ten, but about one magnetic run in fifty ended in another state."}, "notes": ["A learned potential took the relaxation's first steps, and DFT finished it. No distortion of lower symmetry was looked for, except any that an order of spins or orbitals brings, so the crystal may be unstable against one.", "The values with spin–orbit coupling rest on a further run, with no atom moved and the spins started along c. All the others leave it out.", "The hull is built from a list of measured and predicted phases of these elements, in the same method. Most of those were relaxed by a learned potential and then loosely by DFT, which in a few left the potential's cell as it was.", "In our tests the cohesive energies of 22 transition metals missed by 0.4 eV per atom on average, and a compound carries its elements' errors in proportion.", "The states at the Fermi level are averaged over about 0.1 eV.", "A label such as Ti1 counts that element's sites, in the structure's order.", "The formation energy is relative to ω-Ti (lower in r²SCAN than its usual form), ferromagnetic fcc Co (lower in r²SCAN than its usual form) and fcc Ir.", "Our list of phases has no other structure of this formula, so none was compared.", "r²SCAN puts the magnetic metals Cr, Fe and Co too low in energy beside many of their compounds, so one that has been made can seem unstable, most of all where that element is among its competing phases. In our tests, the formation energies of CoSb, Co₂P, Zr₂Co, HfCo₂, FeGe, FeSi and Cr₃Si lay about 0.1 to 0.2 eV per atom above measured ones, but those of Pt's alloys with Cr or Fe (CrPt₃, FePt, FePt₃ and Fe₃Pt) lay about as far below.", "r²SCAN can give a metal moments that are too large, or that the real one lacks, and can choose the wrong order."], "caution": "Some of these results are doubtful; see the notes after them.", "values": {"formation_energy_eV_per_atom": -0.524, "energy_above_hull_meV_per_atom": 14, "cohesive_energy_eV_per_atom": 5.47, "band_gap_eV": 0.0, "states_at_fermi_level_per_eV_per_atom": 0.53, "unenhanced_sommerfeld_coefficient_mJ_per_K2_per_mol_of_atoms": 1.26, "density_g_per_cm3": 8.11, "volume_Å3_per_atom": 13.66, "magnetic_order": "antiferromagnetic", "kind_of_order_is_decided_in_this_method": false, "net_moment_μB_per_formula_unit": 0.0, "formation_energy_with_spin_orbit_eV_per_atom": -0.523, "band_gap_with_spin_orbit_eV": 0.0, "states_at_fermi_level_with_spin_orbit_per_eV_per_atom": 0.53, "dimensions_of_bonding": 3, "is_polar": false, "nearest_neighbours_Å": {"Ti–Co": 2.58, "Ti–Ir": 2.69}, "neighbours": {"Ti1": "8 Co at 2.59 Å and 6 Ti (2 at 2.98 and 4 at 3.00 Å)", "Ti2": "8 Co at 2.60 Å and 6 Ti (2 at 2.98 and 4 at 3.00 Å)", "Ti3": "4 Co at 2.58 Å, 4 Ir at 2.69 Å and 6 Ti (1 at 2.98, 4 at 3.00 and 1 at 3.30 Å)", "Co1": "8 Ti (4 at 2.59 and 4 at 2.60 Å) and 6 Co (1 at 2.96, 4 at 3.00 and 1 at 3.01 Å)", "Co2": "8 Ti (4 at 2.58 and 4 at 2.60 Å) and 5 Co (4 at 3.00 and 1 at 3.01 Å)", "Ir": "8 Ti at 2.69 Å and 4 Ir at 3.00 Å"}, "shortest_distances_of_other_pairs_Å": {"Co–Ir": 3.11}, "lowest_mixture_of_other_formulas": [{"formula": "TiCo", "space_group": "Pm-3m", "share_of_atoms": 0.6, "formation_energy_eV_per_atom": -0.408, "structure_is_from": "the Materials Project"}, {"formula": "Ti2CoIr", "space_group": "Fm-3m", "share_of_atoms": 0.4, "formation_energy_eV_per_atom": -0.734, "structure_is_from": "the Materials Project"}], "energy_above_that_mixture_meV_per_atom": 14}, "structure": {"cell": {"a": 2.997, "c": 15.217}, "sites": [["Ti", "1a", 0, 0, 0], ["Ti", "2g", 0, 0, 0.196], ["Ti", "2g", 0, 0, 0.3916], ["Co", "2h", 0.5, 0.5, 0.0973], ["Co", "2h", 0.5, 0.5, 0.2954], ["Ir", "1d", 0.5, 0.5, 0.5]], "relaxed_in": "r²SCAN", "before_relaxation": {"source": "a calculated one from the Alexandria database", "space_group": "P4/mmm", "cell": {"a": 2.969, "c": 15.365}, "sites": [["Ti", "1a", 0, 0, 0], ["Ti", "2g", 0, 0, 0.1937], ["Ti", "2g", 0, 0, 0.3896], ["Co", "2h", 0.5, 0.5, 0.0959], ["Co", "2h", 0.5, 0.5, 0.2917], ["Ir", "1d", 0.5, 0.5, 0.5]]}}, "notes_on_the_results": {"notes": ["The magnetic order is undecided, since the lowest states are too close to rank with confidence."]}, "run_times": {"relaxation_and_ground_state": ["The learned potential PET-OMat, first guess at the structure, which DFT may not use (10 atoms): 12 s on 4 vCPUs (Intel Xeon).", "r²SCAN single point, 11 runs (10 atoms): from 10 s (324 k-points, light settings) to 33 s (512 k-points, spin-polarised, light settings) on 4 vCPUs (AMD EPYC), summing to 4.4 min.", "r²SCAN single point, 23 runs (spin-polarised): from 11 s (20 atoms, 162 k-points, light settings) to 45 s (40 atoms, 128 k-points, light settings) on 16 vCPUs (AMD EPYC), summing to 6.9 min.", "r²SCAN relaxation, 3 runs (spin-polarised, 5 steps): from 17 s (10 atoms, 324 k-points) to 33 s (20 atoms, 140 k-points) on 16 vCPUs (AMD EPYC), summing to 76 s.", "r²SCAN single point with band energies (20 atoms, 338 k-points, bands at 126 k-points, spin-polarised): 49 s on 16 vCPUs (AMD EPYC).", "r²SCAN single point with density of states (20 atoms, 98 k-points, 784-point k-mesh for the density of states, spin-polarised): 26 s on 16 vCPUs (AMD EPYC).", "r²SCAN+SOC single point with density of states (20 atoms, 98 k-points, 784-point k-mesh for the density of states): 1.9 min on 16 vCPUs (AMD EPYC).", "Together these used 3.3 vCPU-hours."]}}